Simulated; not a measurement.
{"formula": "Sr6GaSi2", "space_group": "Immm", "property": "electric field gradients and quadrupole couplings", "method": {"name": "r²SCAN", "program": "dft", "known_error": "In our tests on 74 crystals, none a known magnet or with a U, 83 quadrupole couplings lay typically 10% from the measured ones, but small ones can be far off, and in four salts with nearly degenerate d orbitals Fe's Mössbauer splittings were mostly 1.6 to 3 times too large."}, "notes": ["The gradients are those of the magnetic state, whose order, uneven filling of the orbitals or slight distortion can give a site a gradient or an asymmetry that the structure's symmetry forbids. An NQR line leaves out the hyperfine field of that order, which would split it."], "caution": "Some of these results are doubtful; see the notes after them.", "structure": {"cell": {"a": 10.531, "b": 10.794, "c": 11.314}, "sites": [["Sr", "8l", 0, 0.1888, 0.2487], ["Sr", "8m", 0.32, 0, 0.3354], ["Sr", "8n", 0.2718, 0.1753, 0], ["Ga", "2a", 0, 0, 0], ["Ga", "2c", 0.5, 0.5, 0], ["Si", "4g", 0, 0.327, 0], ["Si", "4j", 0.5, 0, 0.1064]], "relaxed_in": "r²SCAN", "starting_structure": "a calculated one from the Alexandria database"}, "values": {"sites": null}, "ground_state": {"method": "r²SCAN", "program": "dft", "energy_above_hull_meV_per_atom": 79, "magnetic_order": "ferromagnetic"}, "notes_on_the_results": {"notes": ["The gradients are for atoms at rest. Vzz is the tensor's principal value of largest size, in 10²¹ V/m², and η its asymmetry. C_Q is the size of eQVzz/h, for ⁶⁹Ga, which has spin 3/2 and Q = +171 mb (Stone, IAEA, INDC(NDS)-0833, 2021). A site's number counts its element's sites in the structure's order. None is given as a value, since a gradient at Ga didn't settle.", "At Ga1, Vzz = +8.61 along b (towards a neighbouring Si) and η = 0.37, so ⁶⁹Ga has C_Q = 35.6 MHz and its NQR line at 18.2 MHz. A coarser mesh of k-points changes it by 7%.", "The gradient at Ga2 didn't settle, since its Vzz of about −0.83 changes by 0.23 on a coarser mesh of k-points.", "By Löwdin's projections, Ga1's p orbital along the axis of Vzz holds 0.59 electrons, and the two across it 0.89 each on average. These counts move charge from anions to cations, so they compare only between sites with like neighbours, and to about 0.03 electron. In our tests such counts followed large changes of a gradient, but not always those of about 10%.", "Vzz at other sites: Sr1 −6.64 (with η = 0.99, so of unsure sign), Sr2 −1.06, Sr3 −7.94, Si1 +5.95, Si2 −0.97.", "At another element's site that isn't called unsure, a coarser mesh of k-points may change the gradient by up to a quarter, or by 0.04 × 10²¹ V/m² where it is small.", "The remaining notes are on the crystal's structure and ground state.", "DFT often gives a metal weak moments that the real one lacks, so this one's may not be real."]}, "run_times": {"this_property": ["r²SCAN single point with electric field gradients, 2 runs (18 atoms, spin-polarised): 82 s (192 k-points) and 1.8 min (288 k-points) on 16 vCPUs.", "r²SCAN single point (18 atoms, 192 k-points, spin-polarised): 93 s on 16 vCPUs (AMD EPYC).", "Together these used 76 vCPU-minutes."]}}